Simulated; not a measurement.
{"formula": "CdCl2", "space_group": "R-3m", "property": "relaxed structure and ground state", "method": {"name": "r²SCAN-L", "program": "VASP 6.6.1", "in_general": "The crystal is relaxed with density functional theory in VASP, a plane-wave PAW code, using r²SCAN-L, a meta-GGA functional that takes the density's Laplacian in place of the orbitals' kinetic energy, with spin. DFT starts from a learned potential's guess (PET-MAD or PET-OMat) where that lies near the starting structure, and from the starting structure too where the guess goes far. A few collinear magnetic orders are tried wherever a moment survives, and the relaxation keeps the starting symmetry unless such an order lowers it. All this is at 0 K, for perfectly ordered crystals, without zero-point energy, spin–orbit coupling, a Hubbard U or long-range dispersion forces. VASP gives the energies, forces and stresses, and our own optimiser moves the atoms and the cell, with the stress corrected for the finite cutoff. With moments it converges badly in VASP at these settings. In our tests on 16 small magnets a tenth of its runs failed, and only four crystals had a result after four or more hours on 16 CPUs. Four elements that it doesn't take here converged in it to energies that seem too low by over 0.1 eV per atom, and a compound could do the same.", "caveats": ["In our tests this functional took one or more elements, which it isn't run on, to energies that seem too low by over 0.1 eV per atom. A compound could do the same."]}, "structure": {"cell": {"a": 3.863, "c": 17.937}, "sites": [["Cd", "3a", 0, 0, 0], ["Cl", "6c", 0, 0, 0.2535]], "relaxed_in": "r²SCAN-L", "starting_structure": "a measured one from the Crystallography Open Database", "before_relaxation": {"space_group": "R-3m", "cell": {"a": 3.853, "c": 17.458}, "sites": [["Cd", "3a", 0, 0, 0], ["Cl", "6c", 0, 0, 0.25]]}}, "values": {"volume_Å3_per_atom": 25.75, "density_g_per_cm3": 3.94, "formation_energy_eV_per_atom": -1.335, "band_gap_eV": 3.9, "least_direct_gap_eV": 4.06, "magnetic_order": "none"}, "measured": ["Measured at an unlisted temperature: a = 3.853 Å and c = 17.458 Å (Zeitschrift für Kristallographie 74, 546, 1930; COD 1011332). Cells that old were often given in kX units, and so may be 0.2% too short. The relaxed volume is 3.3% larger. In the measured cell, the relaxed fractional coordinates put every atom within 0.07 Å of its measured place."], "notes_on_the_results": {"notes": ["Relaxed CdCl₂: space group R-3m, 3 atoms in the primitive cell, 25.75 Å³ per atom, 3.94 g/cm³", "Neighbours: Cd has 6 Cl at 2.65 Å [CdCl₆ octahedron, angles 86 to 94°]. Cl has 3 Cd at 2.65 Å. The shortest Cd–Cd distance is 3.86 Å.", "The strongest bonds, judged by their lengths, form layers, and the shortest contact between those is Cl–Cl at 3.83 Å.", "Formation energy: −1.335 eV per atom, from hcp Cd (space group P6_3/mmc) and Cl₂ molecules.", "Magnetism: no moments survive from a start with parallel spins.", "Band gap (r²SCAN-L): 3.90 eV, indirect, from the zone-boundary point k = (0, 0.5, 1) to Γ. The least direct gap is 4.06 eV, at Γ. Here k is in the reciprocal axes of the conventional cell."]}, "run_times": {"this_calculation": ["VASP, r²SCAN-L single point (3 atoms, 64 k-points, spin-polarised, light settings): 60 s on 4 vCPUs (AMD EPYC).", "The learned potential PET-OMat, finite-difference Hessian to precondition DFT's relaxation, 2 runs (3 atoms): 8 to 9 s each on 4 vCPUs.", "VASP, r²SCAN-L relaxation, 2 runs (3 atoms): 1.9 min (64 k-points, 4 steps) and 2.5 min (256 k-points, 3 steps) on 4 vCPUs (AMD EPYC).", "VASP, r²SCAN-L single point with band energies (3 atoms, 108 k-points, bands at 122 k-points): 1.8 min on 4 vCPUs (AMD EPYC).", "Together these used 30 vCPU-minutes."]}}